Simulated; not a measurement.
{"formula": "YCo2Al2", "space_group": "I4/mmm", "property": "plasma frequency and Fermi velocity", "method": {"name": "r²SCAN", "program": "The DFT code and BoltzTraP2 26.3.1", "known_error": "In our tests on 28 metals, its plasma frequencies missed the measured ones by 13% in the median and were mostly too high, most of all in the magnets Fe and FeSn, at 1.7 and 2.6 times the measured."}, "notes": ["BoltzTraP2 interpolated the bands from 774 irreducible k-points. The sums over the Fermi surface are at 300 K, without spin–orbit coupling, averaged over magnetic domains. The plasma frequency is Drude's, unscreened. All electrons are taken to have one mean free path λ, which isn't calculated. Correlations that make electrons heavier are left out.", "These are the figures of the magnetic order that is given, and can change much with that order.", "The remaining notes are on the crystal's structure and ground state.", "r²SCAN puts the magnetic metals Cr, Fe and Co too low in energy beside many of their compounds, so one that has been made can seem unstable, most of all where that element is among its competing phases."], "caution": "Some of these results are doubtful; see the notes after them.", "values": {"plasma_frequency_eV": 0.69, "rms_fermi_velocity_1e5_m_per_s": 1.37, "resistivity_times_mean_free_path_1e-16_ohm_m2": 161, "lowest_plasma_frequency_eV": 0.31, "highest_plasma_frequency_eV": 0.81, "resistivity_times_mean_free_path_along_best_axis_1e-16_ohm_m2": 118, "resistivity_times_mean_free_path_along_worst_axis_1e-16_ohm_m2": 595}, "structure": {"cell": {"a": 4.068, "c": 19.588}, "sites": [["Y", "4e", 0, 0, 0.1345], ["Co", "4d", 0, 0.5, 0.25], ["Co", "4e", 0, 0, 0.4332], ["Al", "4c", 0, 0.5, 0], ["Al", "4e", 0, 0, 0.3087]], "relaxed_in": "r²SCAN", "starting_structure": "a calculated one from the Alexandria database"}, "ground_state": {"method": "r²SCAN", "program": "dft", "energy_above_hull_meV_per_atom": 113, "magnetic_order": "antiferromagnetic"}, "notes_on_the_results": {"notes": ["The plasma frequency is 0.81 eV in the ab plane and 0.31 along c, with a root mean square of 0.69. On their own k-mesh, these sums have 0.16 states per eV and atom at the Fermi level.", "The resistivity times λ is 118 × 10⁻¹⁶ Ω m² in the ab plane and 595 along c, with a harmonic mean of 161.", "In this method it has few carriers, whose number rests on a slight overlap of the bands, so these figures are only rough.", "The remaining notes are on the crystal's structure and ground state.", "Only some starts reach its moments, and DFT often gives such a metal moments that the real one lacks, so this one's may not be real."]}, "run_times": {"this_property": ["r²SCAN single point with band energies, 8 runs (20 atoms, 280 k-points, spin-polarised): from 49 s (bands at 129 k-points) to 3.0 min (bands at 320 k-points) on 16 vCPUs (Intel Xeon), summing to 13 min.", "BoltzTraP2, band interpolation and Boltzmann transport, 4 runs (20 atoms, 24 bands): from 5 s (48 irreducible k-points) to 8 s (774 irreducible k-points) on 4 vCPUs (Intel Xeon), summing to 25 s.", "Together these used 3.4 vCPU-hours."]}}